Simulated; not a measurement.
{"formula": "YMoB3", "space_group": "P2_1/m", "property": "optical response and colour of a metal", "method": {"name": "r²SCAN", "program": "dft", "known_error": "In our tests on 21 metals, its reflectance near 633 nm missed the measured one by 4 percentage points in the median, but by 19 to 28 in copper, TiN and AuAl₂, and in an earlier test by 38 in VN."}, "notes": ["The spectrum is that of independent particles, without local fields or spin–orbit coupling. The free electrons' damping isn't calculated, but taken as 0.1 eV. The transitions between bands are smeared by 0.1 eV, and their lifetimes, which would smooth peaks and dips, are left out.", "A reflectance is a flat surface's at normal incidence, and the colour is that of its mirror reflection in daylight. They and ε are means over polarisations. The film is free-standing and has that mean ε, and the sunlight is AM1.5G. The sphere is far smaller than the wavelength, and a value for a range is a mean over photon energy.", "The lowest plasmon is taken as the first energy at which ε₁ rises through zero with an ε₂ under 2, or under 5 if that zero is sharp. The strongest peak of energy loss can lie far higher. Over 8 eV ε₁ often grazes zero, so the plasmon can be many eV wide, and another zero could have counted. Its energy hasn't been tested against measurement."], "structure": {"cell": {"a": 5.433, "b": 3.162, "c": 6.852, "beta": 102.14}, "sites": [["Y", "2e", 0.1744, 0.25, 0.2096], ["Mo", "2e", 0.3123, 0.25, 0.7196], ["B", "2e", 0.581, 0.25, 0.0252], ["B", "2e", 0.5876, 0.25, 0.5039], ["B", "2e", 0.9163, 0.25, 0.5064]], "relaxed_in": "r²SCAN", "starting_structure": "a calculated one, made by putting other elements into a structure from the Materials Project or the Crystallography Open Database and relaxing it with the learned potential PET-OMat"}, "values": {"unscreened_plasma_energy_of_free_electrons_eV": 3.41, "least_unscreened_plasma_energy_over_polarisations_eV": 3.01, "polarisation_of_plasmon_and_onset": "in the direction in which the crystal conducts best", "lowest_plasmon_eV": 19.55, "interband_onset_eV": null, "reflectance_percent": {"450 nm": 43, "550 nm": 49, "633 nm": 49, "650 nm": 49}, "permittivity_at_633_nm": {"ε1": 3.5, "ε2": 18}, "interband_ε2": {"0.5 eV": 49, "0.75 eV": 39, "1 eV": 33, "1.25 eV": 26, "1.5 eV": 22, "2 eV": 18, "3 eV": 12, "5 eV": 9.3}, "colour_CIELAB": {"L*": 75, "a*": -2, "b*": 6, "C*": 6}, "sunlight_absorbed_by_an_opaque_piece_percent": 47, "daylight_through_a_10_nm_film_percent": 27, "width_of_hyperbolic_range_eV": 0.0, "absorption_of_a_small_sphere_in_water_um2_per_um3": {"400 to 700 nm": 15, "700 to 1350 nm": 5.6}, "mean_interband_ε2_from_800_to_2500_nm": 33}, "ground_state": {"method": "r²SCAN", "program": "dft", "energy_above_hull_meV_per_atom": 0, "magnetic_order": "none"}, "notes_on_the_results": {"notes": ["The free electrons' plasma energy is 3.41 eV (4.0 at 37° from c, 3.2 at 25° from a and 3.0 along b). The plasmon is given for light polarised in the direction in which the crystal conducts best. That polarisation's ε₁ first rises through zero at 1.89 eV, but with an ε₂ of 22 that is too damped to count as a plasmon. The lowest zero that is sharp, or has little loss, is the plasmon at 19.55 eV.", "For light polarised in the direction in which the crystal conducts best, the ε₂ of the transitions between bands is already over 1 at 0.3 eV, the lowest energy that is looked at, so no onset is given. A clear window, in which it stays under 1 just above the plasmon, is looked for only where the plasmon lies under 5 eV.", "At 633 nm, by axis, ε is −0.31 + 23i nearly perpendicular to the ab plane, 4.8 + 17i at 8° from a and 6.1 + 14i along b. Depending on the polarisation, the reflectance runs from 43 to 56%, a contrast of 13 points.", "The absorption of a small sphere of it in water has no strong, clear peak between 0.5 and 5 eV, but rises to 44 μm² per μm³ by 5 eV. The sphere's plasmon needs ε₁ near −3.5 and a small ε₂.", "From 0.52 eV to 2.77 eV, ε₁ is negative for one polarisation and positive for another, and that is the widest of several such stretches. But to count as hyperbolic it has to be larger in size than ε₂ in both, and no such range is 0.05 eV wide. Within that stretch it comes nearest at 0.84 eV, where ε is −14 + 44i at 39° from c and 11 + 36i at 27° from a."]}, "run_times": {"this_property": ["r²SCAN single point with independent-particle optics (10 atoms, 504 k-points, 58 empty bands): 39 min on 4 vCPUs (AMD EPYC)."]}}